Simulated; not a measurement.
{"formula": "Cs2NaSmBr6", "space_group": "Fm-3m", "property": "band gap", "method": {"name": "HSE06, without phonons or spin–orbit coupling", "program": "our DFT code"}, "notes": ["Real 4f levels can lie within the gap, and absorb light below it.", "The remaining notes are on the crystal's structure and ground state.", "Sm is calculated as trivalent, with its 4f electrons held in the core, so their moment and levels are left out. Its PAW file is pslibrary's, regenerated with an added f projector that was set by agreement with VASP.", "Sm's empty 4f level may really lie below the conduction band, and narrow the gap."], "values": {"band_gap_eV": 5.37, "gap_type": "direct", "valence_top_at": "Γ", "conduction_bottom_at": "Γ", "least_direct_gap_eV": 5.37}, "structure": {"cell": {"a": 11.309}, "sites": [["Cs", "8c", 0.25, 0.25, 0.25], ["Na", "4a", 0, 0, 0], ["Sm", "4b", 0.5, 0.5, 0.5], ["Br", "24e", 0.2507, 0, 0]], "relaxed_in": "r²SCAN+rVV10", "starting_structure": "a calculated one from the Open Quantum Materials Database"}, "ground_state": {"method": "r²SCAN+rVV10", "program": "our DFT code", "energy_above_hull_meV_per_atom": 0, "band_gap_eV": 4.64, "magnetic_order_without_4f_moments": "none"}, "notes_on_the_results": {"on_the_method": {"known_error": "In our tests on ten ionic halides to which it gave 4 to 6 eV, HSE06 was 1.1 to 2.6 eV narrower than the measured band gap."}}, "run_times": {"this_property": ["Our DFT code, HSE06 single point with band energies (10 atoms, 16 k-points, bands at 2 k-points): 27 s on 16 vCPUs (Intel Xeon)."]}}